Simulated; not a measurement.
{"formula": "KSrCoBr5", "space_group": "C2/c", "property": "band gap", "method": {"name": "HSE06, without phonons or spin–orbit coupling", "program": "dft", "known_error": "In our tests on 44 magnetic insulators of 3d metals, HSE06 missed the measured gap, mostly an edge of absorption, by 0.7 eV on average, and was usually too wide."}, "notes": ["Whether the gap is direct is judged in the zone of the magnetic cell, which is twice as large as the crystal's primitive cell and folds its bands.", "Excitations within a partly filled d shell can absorb light far below this gap.", "The remaining notes are on the crystal's structure and ground state.", "r²SCAN+U+rVV10 can choose the wrong magnetic order, or give one to a crystal that really has none."], "caution": "The crystal's structure or ground state is in some doubt; see the notes after the results.", "structure": {"cell": {"a": 9.408, "b": 12.619, "c": 10.285, "beta": 112.63}, "sites": [["K", "4e", 0, 0.3595, 0.25], ["Sr", "4a", 0, 0, 0], ["Co", "4e", 0, 0.6822, 0.25], ["Br", "4e", 0, 0.1086, 0.25], ["Br", "8f", 0.1364, 0.2103, 0.6414], ["Br", "8f", 0.1656, 0.4293, 0.9419]], "relaxed_in": "r²SCAN+U+rVV10 (U = 2.3 eV on Co)", "starting_structure": "a calculated one from the Alexandria database"}, "values": {"band_gap_eV": 4.31, "gap_type": "indirect, but nearly direct", "least_direct_gap_eV": 4.34, "sizes_of_the_largest_moments_within_atomic_spheres_μB": {"Co": 2.63}}, "ground_state": {"method": "r²SCAN+U+rVV10", "program": "dft", "energy_above_hull_meV_per_atom": 66, "band_gap_eV": 3.34, "magnetic_order": "antiferromagnetic", "kind_of_order_is_decided_in_this_method": false}, "notes_on_the_results": {"notes": ["The remaining notes are on the crystal's structure and ground state.", "The magnetic order is undecided, since the lowest states are too close to rank with confidence.", "The gap depends on the order: in r²SCAN+U+rVV10 and on the same k-points, another state, with a net moment of 3.0 μB per formula unit, has a gap that is 0.07 eV narrower."]}, "run_times": {"this_property": ["HSE06 single point with band energies (32 atoms, 4 k-points, bands at 6 k-points, spin-polarised): 63 s on 32 vCPUs (AMD EPYC)."]}}